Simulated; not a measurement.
{"formula": "TiH2", "space_group": "Fm-3m", "property": "relaxed structure and ground state", "method": {"name": "BEEF-vdW", "program": "VASP 6.6.1", "in_general": "The crystal is relaxed with density functional theory in VASP, a plane-wave PAW code, using BEEF-vdW, a nonlocal van der Waals functional that was trained on molecules, solids and surfaces, with spin. DFT starts from a learned potential's guess (PET-MAD or PET-OMat) where that lies near the starting structure, and from the starting structure too where the guess goes far. A few collinear magnetic orders are tried wherever a moment survives, and the relaxation keeps the starting symmetry unless such an order lowers it. All this is at 0 K, for perfectly ordered crystals, without zero-point energy, spin–orbit coupling or a Hubbard U. VASP gives the energies, forces and stresses, and our own optimiser moves the atoms and the cell, with the stress corrected for the finite cutoff."}, "caution": "Some of these results are doubtful; see the notes after them.", "structure": {"cell": {"a": 4.426}, "sites": [["Ti", "4a", 0, 0, 0], ["H", "8c", 0.25, 0.25, 0.25]], "relaxed_in": "BEEF-vdW", "starting_structure": "a calculated one from the Materials Project", "before_relaxation": {"space_group": "Fm-3m", "cell": {"a": 4.409}, "sites": [["Ti", "4a", 0, 0, 0], ["H", "8c", 0.25, 0.25, 0.25]]}}, "values": {"volume_Å3_per_atom": 7.23, "density_g_per_cm3": 3.82, "formation_energy_eV_per_atom": -0.389, "band_gap_eV": 0.0, "magnetic_order": "ferromagnetic", "net_spin_moment_μB_per_formula_unit": 0.09, "largest_atomic_spin_moment_μB": 0.06}, "measured": ["Measured at an unlisted temperature, in space group I4/mmm: a = 3.193 Å and c = 4.267 Å (Yakel, Acta Crystallographica 11, 46, 1958; COD 2310984). That crystal had deuterium in place of hydrogen. The relaxed volume is 0.3% smaller. The relaxed crystal is more symmetric than the measured one: its cell's shape differs by strains of up to 3.8%."], "notes_on_the_results": {"notes": ["Relaxed TiH₂: space group Fm-3m, 3 atoms in the primitive cell, 7.23 Å³ per atom, 3.82 g/cm³", "Neighbours: Ti has 8 H at 1.92 Å and 12 Ti at 3.13 Å [TiH₈ cube]. H has 4 Ti at 1.92 Å.", "Formation energy: −0.389 eV per atom, from hcp Ti (space group P6_3/mmc) and H₂ molecules.", "Magnetism: undecided, since the lowest states are too close to rank with confidence. The results here are for one of them, which is ferromagnetic, with a net moment of 0.09 μB per formula unit (μ₀M = 0.050 T). The moments within atomic spheres, whose radii are about 0.4 of each atom's shortest bond and so grow with it, are Ti 0.06 μB. DFT often gives a metal weak moments that the real one lacks, so these may not be real.", "This is the lowest state found from two collinear starts. On the structure relaxed from parallel spins, rougher runs with fewer k-points give the states these energies in meV per Ti: parallel, 0; no moments, +1.4. With each relaxed and with the full k-points, the best other state lies 0.2 meV per Ti higher.", "Band gap (BEEF-vdW): none, so it is a metal. The density of states at the Fermi level, averaged over about 0.1 eV, is 0.68 per eV per atom. Its spin polarisation is 3%, in favour of the majority spin."]}, "run_times": {"this_calculation": ["The learned potential PET-MAD, first guess at the structure, which DFT may not use (3 atoms): 11 s on 4 vCPUs (AMD EPYC).", "VASP, BEEF-vdW single point, 3 runs (3 atoms, light settings): from 10 s (10×10×10 k-mesh) to 26 s (10×10×10 k-mesh, spin-polarised) on 16 vCPUs (AMD EPYC), summing to 52 s.", "The learned potential PET-OMat, finite-difference Hessian to precondition DFT's relaxation, 4 runs (3 atoms): 7 to 10 s each on 4 vCPUs (AMD EPYC), summing to 32 s.", "VASP, BEEF-vdW relaxation, 4 runs (3 atoms, 3 steps): from 38 s (17×17×17 k-mesh) to 2.1 min (17×17×17 k-mesh, spin-polarised) on 16 vCPUs, summing to 5.4 min.", "VASP, BEEF-vdW single point with band energies (3 atoms, 17×17×17 k-mesh, bands at 177 k-points, spin-polarised): 47 s on 16 vCPUs (AMD EPYC).", "Together these used 1.9 vCPU-hours."]}}